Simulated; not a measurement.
{"formula": "KAgFe2I8", "space_group": "P-3", "property": "magnetic ground state among collinear orders", "method": {"name": "r²SCAN+U+rVV10 (U = 2.5 eV on Fe)", "program": "dft", "known_error": "On oxides and halides with a U in our tests, it told rightly whether a magnet has a net moment or is an antiferromagnet in 158 of 184, missed measured ordered moments by 0.3 μB on average, and gave an order to 10 of 11 that really have none. Its competing phases and elements may have used any of our builds. Put on one zero, their energies agreed within 0.13 meV per atom in nine of ten, but about one magnetic run in fifty ended in another state."}, "notes": ["The moments are spins alone, and a site's is that within a sphere whose radius is about 0.4 of its atom's shortest bond.", "A label such as I1 counts that element's sites, in the structure's order.", "The values with spin–orbit coupling rest on a further run, with no atom moved and the spins started along c. All the others leave it out.", "In our tests on five chlorides and bromides, the gap in r²SCAN with a U was up to 1.5 eV too narrow."], "caution": "Some of these results are doubtful; see the notes after them.", "values": {"magnetic_order": "antiferromagnetic", "kind_of_order_is_decided_in_this_method": true, "net_moment_μB_per_formula_unit": 0.0, "site_moments_μB": {"Fe": [3.8, -3.8], "I1": [0.12, -0.12], "I2": [0.1, -0.1]}, "with_spin_orbit": {"sizes_of_spin_moments_μB": {"Fe": 3.78}}, "without_it_on_the_same_k_points": {"sizes_of_spin_moments_μB": {"Fe": 3.8}}, "list_of_orders": [{"order": "the ground state's order (spins opposed in 2/3 of the Fe–Fe pairs at 6.58 Å and 2/3 at 6.62 Å)", "energy_meV_per_magnetic_atom": -22}, {"order": "spins opposed in 1/3 of the Fe–Fe pairs at 6.58 Å and 2/3 at 6.62 Å", "energy_meV_per_magnetic_atom": -22}, {"order": "spins opposed in 2/3 of the Fe–Fe pairs at 6.58 Å and 1/3 at 6.62 Å", "energy_meV_per_magnetic_atom": -20}, {"order": "spins opposed in 1/3 of the Fe–Fe pairs at 6.58 Å and 1/3 at 6.62 Å", "energy_meV_per_magnetic_atom": -19.9}, {"order": "spins opposed in all of the Fe–Fe pairs at 6.58 Å and all at 6.62 Å", "energy_meV_per_magnetic_atom": -17.8}, {"order": "parallel spins", "energy_meV_per_magnetic_atom": 0}]}, "structure": {"cell": {"a": 7.206, "c": 10.226}, "sites": [["K", "1a", 0, 0, 0], ["Ag", "1b", 0, 0, 0.5], ["Fe", "2d", "1/3", "2/3", 0.251], ["I", "2d", "1/3", "2/3", 0.0015], ["I", "6g", -0.0076, 0.3279, 0.3247]], "relaxed_in": "r²SCAN+U+rVV10 (U = 2.5 eV on Fe)", "starting_structure": "a calculated one from the Alexandria database"}, "ground_state": {"method": "r²SCAN+U+rVV10", "program": "dft", "energy_above_hull_meV_per_atom": 63}, "notes_on_the_results": {"notes": ["By their coarse meshes of k-points, the list's energies can be several meV off.", "Spins are opposed in 2/3 of the Fe–Fe pairs at 6.58 Å and in 2/3 at 6.61 Å. The spins form alternating (110) layers, 3.6 Å apart. With its spins parallel, the net moment is 10.00 μB per formula unit, which counts the spin outside the spheres too.", "This is the lowest state found from nine collinear starts. The list's distances and energies, per Fe, are from rougher runs with fewer k-points, on the structure relaxed from parallel spins. With the two compared states relaxed and with the full k-points, this state lies 23 meV per Fe below parallel spins. The list leaves out further states, from −11.1 up.", "In its magnetic order, a distortion strains the crystal by up to 0.2% and shifts atoms by up to 0.02 Å, which is averaged out in the structure that is given."]}}